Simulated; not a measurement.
{"formula": "YMgIr", "space_group": "Pnma", "property": "Mössbauer parameters", "of": {"nucleus": "193Ir"}, "method": {"name": "r²SCAN", "program": "dft", "known_error": "These runs use's own PAW data, which differ from the ground state's."}, "notes": ["Spin–orbit coupling is left out, which can move the gradients at and beside Ir. In our tests it moved some heavy elements' by next to nothing, and Bi's in Bi₂Se₃ by over half."], "structure": {"cell": {"a": 7.05, "b": 4.108, "c": 8.47}, "sites": [["Y", "4c", 0.0375, 0.25, 0.1743], ["Mg", "4c", 0.1353, 0.25, 0.5581], ["Ir", "4c", 0.2529, 0.25, 0.8701]], "relaxed_in": "r²SCAN", "starting_structure": "a calculated one from the Open Quantum Materials Database"}, "values": {"sites": {"Ir": {"isomer_shift_mm_per_s": 2.08, "quadrupole_splitting_mm_per_s": -1.96, "Vzz_1e21_V_per_m2": -12.5, "asymmetry": 0.33, "Vzz_axis": "towards a neighbouring Mg"}}}, "ground_state": {"method": "r²SCAN", "program": "dft", "energy_above_hull_meV_per_atom": 0, "magnetic_order": "none"}, "notes_on_the_results": {"notes": ["The parameters are for atoms at rest. Velocities are for the γ ray of 73 keV. The splitting has the sign of eQVzz, for the ground level's tabulated quadrupole moment Q of +751 mb (Stone, IAEA, INDC(NDS)-0833, 2021).", "By Löwdin's projections in the DFT code, Ir's d orbitals hold 8.49 electrons, and dxy + dx²−y² − (dxz + dyz)/2 − dz² is −0.05, with z along the axis of Vzz. These counts move charge from anions to cations, so they compare only between sites with like neighbours, and to about 0.03 electron. A positive imbalance makes Vzz more positive, but uneven p orbitals, which aren't counted, often outweigh it.", "The isomer shift is against Ir metal, from the density at the nucleus by a straight line that is fitted to the measured shifts of 7 sites. So few sites make the known error itself unsure, and five of them are complex ions, which we calculated in salts of our own choice."]}, "run_times": {"this_property": ["r²SCAN single point with electric field gradients (12 atoms, 840 k-points): 1.9 min on 4 vCPUs (Intel Xeon).", "r²SCAN single point with electric field gradients on a coarser k-mesh as a check (12 atoms, 360 k-points): 29 s on 4 vCPUs (Intel Xeon).", "r²SCAN single point (12 atoms, 360 k-points): 13 s on 16 vCPUs (AMD EPYC).", "Together these used 13 vCPU-minutes."]}}